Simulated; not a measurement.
{"formula": "RbAgPuSe3", "space_group": "Cmcm", "property": "Bader charges", "method": {"name": "r²SCAN+rVV10, with Bader's analysis of the density", "program": "our DFT code", "known_error": "In our tests on over 100 crystals, our DFT code's and VASP's mean charges of an element differed by 0.01 e in the median, and by about 0.3 e at most, in perchlorates, where our DFT code's match a calculation with all the electrons."}, "notes": ["A Bader charge is not an oxidation state: in a salt it's usually smaller, and in an alloy it also counts how the atoms share the space.", "Our own script averages the atoms' charges, and gives any maximum of the density on a bond between two like atoms of a non-metal or metalloid to those atoms.", "The values leave out spin–orbit coupling.", "The remaining notes are on the crystal's structure and ground state.", "A partly filled 5f shell has several states in r²SCAN, and a calculation can end in one that is up to 0.1 eV per atom above the lowest, with another gap and another ranking of the magnetic orders.", "r²SCAN puts the filled 5f levels of plutonium too high and the empty ones too low, so the real gap may be much wider than r²SCAN's.", "r²SCAN+rVV10 can choose the wrong magnetic order, or give one to a crystal that really has none."], "caution": "The crystal's structure or ground state is in some doubt; see the notes after the results.", "structure": {"cell": {"a": 4.249, "b": 14.728, "c": 10.815}, "sites": [["Rb", "4c", 0, 0.2536, 0.25], ["Ag", "4c", 0, 0.5429, 0.25], ["Pu", "4a", 0, 0, 0], ["Se", "4c", 0, 0.9357, 0.25], ["Se", "8f", 0, 0.3738, 0.54]], "relaxed_in": "r²SCAN+rVV10", "starting_structure": "a calculated one from the Open Quantum Materials Database"}, "values": {"mean_charges_e": {"Rb": 0.81, "Ag": 0.18, "Pu": 1.8, "Se": -0.93}, "mean_basin_volumes_Å3": {"Rb": 27.6, "Ag": 20.6, "Pu": 19.9, "Se": 33.7}}, "ground_state": {"method": "r²SCAN+rVV10", "program": "our DFT code", "energy_above_hull_meV_per_atom": 0, "magnetic_order": "antiferromagnetic"}, "notes_on_the_results": {"notes": ["The remaining notes are on the crystal's structure and ground state.", "The ground state's moments on plutonium are the spins alone, without the orbital moments that spin–orbit coupling brings. The real moments on plutonium, and their order, may be quite different, or they may vanish.", "The ground state's band edges weren't searched for again with spin–orbit coupling, so its gap with that may be too wide."]}, "run_times": {"this_property": ["Our DFT code, r²SCAN+rVV10 single point with Bader charges (24 atoms, 60 k-points, spin-polarised): 1.9 min on 16 vCPUs (AMD EPYC)."]}}